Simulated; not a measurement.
{"formula": "GdDyBr6", "space_group": "C2", "property": "refractive index and optical absorption", "method": {"name": "r²SCAN+rVV10 by independent particles, moved to HSE06's gap, without excitons, local fields, phonons or spin–orbit coupling", "program": "our DFT code", "known_error": "We have no test on magnets or with 4f electrons held in the core, and in our tests on 54 other crystals with direct gaps over 1.2 eV, it missed the refractive index measured below the gap by 3% on average."}, "notes": ["Spin–orbit coupling, which is left out, may lower the onsets.", "The onsets rest on HSE06's gap, which is too narrow in such halides, and leave out excitons, which lower a real edge and so take back part of that error. In our tests on five, that gap lay from 1.5 eV under the measured edge of absorption to 0.3 above it.", "The remaining notes are on the crystal's structure and ground state.", "Dy is calculated as trivalent, with its 4f electrons held in the core, so their moment and levels are left out. Its PAW file is pslibrary's, regenerated with an added f projector that was set by agreement with VASP.", "The gap in r²SCAN+rVV10 is usually too narrow, but the 4f levels that are left out, above all Pr's and Tb's, can really lie inside a wide gap, and make the real one narrower still.", "r²SCAN+rVV10 can choose the wrong magnetic order, or give one to a crystal that really has none."], "caution": "The crystal's structure or ground state is in some doubt; see the notes after the results.", "structure": {"cell": {"a": 7.12, "b": 12.299, "c": 6.78, "beta": 110.43}, "sites": [["Gd", "2a", 0, 0, 0], ["Dy", "2a", 0, 0.3328, 0], ["Br", "4c", 0.2306, 0.1682, 0.2548], ["Br", "4c", 0.2409, 0.3394, 0.7522], ["Br", "4c", 0.2461, 0.9913, 0.7514]], "relaxed_in": "r²SCAN+rVV10", "starting_structure": "a calculated one from the Open Quantum Materials Database"}, "values": {"refractive_index_at_long_wavelengths": 1.84, "electronic_permittivity": 3.37, "refractive_index_at_589_nm": 1.87, "refractive_index_at_589_nm_by_polarisation": {"perpendicular to the ab plane": 1.85, "along a": 1.88, "along b": 1.89}, "birefringence_at_long_wavelengths": 0.029, "birefringence_at_589_nm": 0.032, "abbe_number": 31, "onset_of_direct_absorption_at_1_per_μm_eV": 4.88, "onset_above_band_gap_eV": 0.23, "onset_of_direct_absorption_at_10_per_μm_eV": 5.77, "direct_absorption_at_589_nm_per_μm": 0, "efficiency_of_an_ideal_solar_cell_0.5_μm_thick_by_direct_absorption_percent": 0.0}, "ground_state": {"method": "r²SCAN+rVV10", "program": "our DFT code", "energy_above_hull_meV_per_atom": 16, "magnetic_order_without_the_4f_moments_of_Dy": "ferromagnetic", "kind_of_order_is_decided_in_this_method": false}, "notes_on_the_results": {"notes": ["Every transition is moved up by 1.25 eV, which makes the least direct gap 4.73 eV, as in HSE06. The band gap in HSE06 is 4.65 eV, and without phonons nothing is absorbed between the two.", "The transition across r²SCAN+rVV10's least direct gap, at Γ, is forbidden or nearly so: its Kane energy 2|p|²/m is under 0.01 eV. The first transition at that point whose mean Kane energy is 1 eV or more lies 1.35 eV higher.", "The polarisations' onsets lie close together: their spread, from where one reaches 1 per μm to where all do, is 0.02 eV.", "Up to 12 eV, the mean ε₂, smoothed by 0.1 eV, has peaks of 4.2 at 6.6 eV and 5.0 at 9.0 eV.", "In a magnet one shift for all transitions is crude, and those within an ion's own shell, which colour many such crystals, are missing. Local fields would lower the index and the absorption most for light polarised perpendicular to its layers. In our tests on four layered semiconductors, that index less the one within the layers was 0.2 to 0.6 too high, so a large birefringence may be half the real one, and a small one many times too small or of the wrong sign. The 4f electrons of Dy are held in the core, so every transition from or to them is missing, and the real crystal can absorb light below these onsets. r²SCAN+rVV10 misplaces the f levels of Gd, so the transitions from or to them are unreliable.", "The remaining notes are on the crystal's structure and ground state.", "The magnetic order is undecided, since the lowest states are too close to rank with confidence.", "The gap depends on the order: in r²SCAN+rVV10 and on the same k-points, another state, with opposed spins and no net moment, has a gap that is 0.05 eV wider."]}, "run_times": {"this_property": ["Our DFT code, HSE06 single point with band energies (8 atoms, 3×3×3 k-mesh, bands at 5 k-points, spin-polarised): 3.6 min on 16 vCPUs (Intel Xeon).", "Our DFT code, r²SCAN+rVV10 single point with independent-particle optics (8 atoms, 160 k-points, 40-point k-mesh for the optics, 104 bands, k·p interpolation between the k-points, spin-polarised): 35 s on 16 vCPUs (AMD EPYC).", "Our DFT code, r²SCAN+rVV10 single point with independent-particle optics (8 atoms, 160 k-points, 1 k-point for the optics, 37 empty bands, spin-polarised): 91 s on 16 vCPUs (Intel Xeon).", "Together these used 91 vCPU-minutes."]}}